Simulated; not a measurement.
{"series": "Dopants on 1.56% of the C sites of diamond (2.8×10²¹ cm⁻³)", "what_changes": "the dopant", "about": "These values are gathered from the members' own records, and the series may have further members that aren't given here. A pair of members is compared in the methods that have both. The methods disagree on it if two put it in opposite orders, each by more than any stated margin, and it's otherwise too close to tell if one is within that margin. Signs are counted likewise. A percentage is null where the mean size is within the margin. Agreement between methods doesn't show that they're right.", "quantities": [{"quantity": "free electrons for each dopant, with holes negative", "methods_and_checks": ["Plane-wave PAW calculations in VASP 6.6.1 (our patched build) of ordered supercells with the undoped lattice, on r²SCAN's structures (with rVV10 in a layered host), with no spin–orbit coupling. Our own script unfolds their bands onto the host's."], "members": [{"member": "B", "HSE06": -1.0, "r²SCAN": -1.0, "TASK": -1.0, "LAK": -1.0}, {"member": "N", "note": "It lowers its site's symmetry to the point group 3m. In HSE06, r²SCAN, TASK and LAK it has a moment. In HSE06, r²SCAN, TASK and LAK other states lie between the host's edges, so the cell's own gap is narrower.", "HSE06": 0.0, "r²SCAN": 0.0, "TASK": 0.0, "LAK": 0.0}, {"member": "Al", "note": "In HSE06 it has a moment. In HSE06, r²SCAN, TASK and LAK its carriers are neither clearly free nor clearly bound. In HSE06, r²SCAN, TASK and LAK a band edge isn't well defined."}, {"member": "Si", "note": "In HSE06, r²SCAN, TASK and LAK other states lie between the host's edges, so the cell's own gap is narrower.", "HSE06": 0.0, "r²SCAN": 0.0, "TASK": 0.0, "LAK": 0.0}, {"member": "Ga", "note": "In HSE06 it has a moment. In HSE06, r²SCAN, TASK and LAK its carriers are neither clearly free nor clearly bound. In HSE06, r²SCAN, TASK and LAK a band edge isn't well defined."}, {"member": "Ge", "note": "In HSE06 other states lie between the host's edges, so the cell's own gap is narrower.", "HSE06": 0.0, "r²SCAN": 0.0, "TASK": 0.0, "LAK": 0.0}, {"member": "As", "note": "In HSE06, r²SCAN, TASK and LAK its effect on the Fermi level is uncertain.", "HSE06": 1.0, "r²SCAN": 1.0, "TASK": 1.0, "LAK": 1.0}, {"member": "In", "note": "In HSE06, r²SCAN, TASK and LAK it has a moment. In TASK its carriers are neither clearly free nor clearly bound. In HSE06, r²SCAN, TASK and LAK a band edge isn't well defined.", "HSE06": 0.0, "r²SCAN": 0.0, "LAK": 0.0}, {"member": "Sn", "note": "In HSE06, r²SCAN, TASK and LAK other states lie between the host's edges, so the cell's own gap is narrower.", "HSE06": 0.0, "r²SCAN": 0.0, "TASK": 0.0, "LAK": 0.0}, {"member": "Sb", "note": "In HSE06 its effect on the Fermi level is uncertain.", "HSE06": 1.0, "r²SCAN": 1.0, "TASK": 1.0, "LAK": 1.0}, {"member": "Te", "note": "It lowers its site's symmetry to the point group 3m. Another site or form lies close, and the other methods might prefer it. In HSE06, r²SCAN, TASK and LAK a band edge isn't well defined.", "HSE06": 0.0, "r²SCAN": 0.0, "TASK": 0.0, "LAK": 0.0}, {"member": "Tl", "note": "In HSE06, r²SCAN, TASK and LAK it has a moment. In HSE06, r²SCAN, TASK and LAK a band edge isn't well defined.", "HSE06": 0.0, "r²SCAN": 0.0, "TASK": 0.0, "LAK": 0.0}, {"member": "Bi", "note": "In r²SCAN, TASK and LAK its carriers are neither clearly free nor clearly bound. In LAK a band edge isn't well defined.", "HSE06": 1.0}], "agreement": {"margin": 0.15, "all methods": {"on_each_member's_sign": {"agree": 3, "disagree": 0, "too_close_to_tell": 7}, "on_each_pair's_order": {"agree": 23, "disagree": 0, "too_close_to_tell": 22}}, "r²SCAN against HSE06": {"on_each_member's_sign": {"agree": 3, "disagree": 0, "too_close_to_tell": 7}, "on_each_pair's_order": {"agree": 23, "disagree": 0, "too_close_to_tell": 22}, "mean_difference": 0.0, "mean_absolute_difference_as_percent_of_the_mean_size": 0.0, "mean_absolute_difference_in_changes_between_members_as_percent_of_their_mean_size": 0.0}, "LAK against HSE06": {"on_each_member's_sign": {"agree": 3, "disagree": 0, "too_close_to_tell": 7}, "on_each_pair's_order": {"agree": 23, "disagree": 0, "too_close_to_tell": 22}, "mean_difference": 0.0, "mean_absolute_difference_as_percent_of_the_mean_size": 0.0, "mean_absolute_difference_in_changes_between_members_as_percent_of_their_mean_size": 0.0}, "TASK against HSE06": {"on_each_member's_sign": {"agree": 3, "disagree": 0, "too_close_to_tell": 6}, "on_each_pair's_order": {"agree": 20, "disagree": 0, "too_close_to_tell": 16}, "mean_difference": 0.0, "mean_absolute_difference_as_percent_of_the_mean_size": 0.0, "mean_absolute_difference_in_changes_between_members_as_percent_of_their_mean_size": 0.0}}}, {"quantity": "the change in the gap between the host's band edges, at the undoped lattice, in eV", "methods_and_checks": ["Plane-wave PAW calculations in VASP 6.6.1 (our patched build) of ordered supercells with the undoped lattice, on r²SCAN's structures (with rVV10 in a layered host), with no spin–orbit coupling. Our own script unfolds their bands onto the host's. None of these functionals has the carriers' dynamical screening, which narrows a real doped crystal's gap, and only the hybrid has part of their exchange. The gap's narrowing by carriers missed our check: for Si in β-Ga₂O₃ and Zn in GaAs, HSE06 gave only about 12% of that inferred from measurements, and the meta-GGAs about 5%. For 11 isovalent dopants in tetrahedral hosts and In₂O₃, HSE06's change of gap, with the lattice free, always had the measured sign, and a median error of 0.02 eV, or 18% (15 to 34% in the meta-GGAs). It missed our check on the differences between one host's dopants. The array's shape matters. For 147 dopants in two shapes of cell, scaled to one concentration, r²SCAN's change of gap differed by a median of 0.012 eV (28% of it), and for one in ten by over 0.04 eV, or more than its own size. The edges are the host's own, at Γ and at 0.73 of the way from Γ to X, and each is the mean of any states that the dopant splits, at one k-point of the cell. Its own states, a split-off one or another valley may lie further into the gap."], "members": [{"member": "B", "HSE06": -0.209, "r²SCAN": -0.122, "TASK": -0.119, "LAK": -0.132}, {"member": "N", "note": "It lowers its site's symmetry to the point group 3m. In HSE06, r²SCAN, TASK and LAK it has a moment. In HSE06, r²SCAN, TASK and LAK other states lie between the host's edges, so the cell's own gap is narrower.", "HSE06": -0.065, "r²SCAN": -0.056, "TASK": -0.054, "LAK": -0.081}, {"member": "Al", "note": "In HSE06 it has a moment. In HSE06, r²SCAN, TASK and LAK its carriers are neither clearly free nor clearly bound. In HSE06, r²SCAN, TASK and LAK a band edge isn't well defined."}, {"member": "Si", "note": "In HSE06, r²SCAN, TASK and LAK other states lie between the host's edges, so the cell's own gap is narrower.", "HSE06": -0.181, "r²SCAN": -0.167, "TASK": -0.154, "LAK": -0.181}, {"member": "Ga", "note": "In HSE06 it has a moment. In HSE06, r²SCAN, TASK and LAK its carriers are neither clearly free nor clearly bound. In HSE06, r²SCAN, TASK and LAK a band edge isn't well defined."}, {"member": "Ge", "note": "In HSE06 other states lie between the host's edges, so the cell's own gap is narrower.", "HSE06": -0.236, "r²SCAN": -0.227, "TASK": -0.219, "LAK": -0.25}, {"member": "As", "note": "In HSE06, r²SCAN, TASK and LAK its effect on the Fermi level is uncertain.", "HSE06": -0.285, "r²SCAN": -0.209, "TASK": -0.207, "LAK": -0.223}, {"member": "In", "note": "In HSE06, r²SCAN, TASK and LAK it has a moment. In TASK its carriers are neither clearly free nor clearly bound. In HSE06, r²SCAN, TASK and LAK a band edge isn't well defined."}, {"member": "Sn", "note": "In HSE06, r²SCAN, TASK and LAK other states lie between the host's edges, so the cell's own gap is narrower.", "HSE06": -0.576, "r²SCAN": -0.568, "TASK": -0.545, "LAK": -0.633}, {"member": "Sb", "note": "In HSE06 its effect on the Fermi level is uncertain.", "HSE06": -0.408, "r²SCAN": -0.333, "TASK": -0.33, "LAK": -0.366}, {"member": "Te", "note": "It lowers its site's symmetry to the point group 3m. Another site or form lies close, and the other methods might prefer it. In HSE06, r²SCAN, TASK and LAK a band edge isn't well defined."}, {"member": "Tl", "note": "In HSE06, r²SCAN, TASK and LAK it has a moment. In HSE06, r²SCAN, TASK and LAK a band edge isn't well defined."}, {"member": "Bi", "note": "In r²SCAN, TASK and LAK its carriers are neither clearly free nor clearly bound. In LAK a band edge isn't well defined.", "HSE06": -0.593, "r²SCAN": -0.515, "TASK": -0.509}], "agreement": {"margin": 0.01, "all methods": {"on_each_member's_sign": {"agree": 8, "disagree": 0}, "on_each_pair's_order": {"agree": 25, "disagree": 3}}, "r²SCAN against HSE06": {"on_each_member's_sign": {"agree": 8, "disagree": 0}, "on_each_pair's_order": {"agree": 25, "disagree": 3}, "mean_difference": 0.0445, "mean_absolute_difference_as_percent_of_the_mean_size": 13.9, "mean_absolute_difference_in_changes_between_members_as_percent_of_their_mean_size": 18.4}, "TASK against HSE06": {"on_each_member's_sign": {"agree": 8, "disagree": 0}, "on_each_pair's_order": {"agree": 25, "disagree": 3}, "mean_difference": 0.052, "mean_absolute_difference_as_percent_of_the_mean_size": 16.3, "mean_absolute_difference_in_changes_between_members_as_percent_of_their_mean_size": 17.2}, "LAK against HSE06": {"on_each_member's_sign": {"agree": 7, "disagree": 0}, "on_each_pair's_order": {"agree": 19, "disagree": 2}, "mean_difference": 0.0134, "mean_absolute_difference_as_percent_of_the_mean_size": 13.7, "mean_absolute_difference_in_changes_between_members_as_percent_of_their_mean_size": 29.8}}}, {"quantity": "the change in the gap once the lattice is free, in eV", "methods_and_checks": ["Plane-wave PAW calculations in VASP 6.6.1 (our patched build) of ordered supercells with the undoped lattice, on r²SCAN's structures (with rVV10 in a layered host), with no spin–orbit coupling. Our own script unfolds their bands onto the host's. None of these functionals has the carriers' dynamical screening, which narrows a real doped crystal's gap, and only the hybrid has part of their exchange. The gap's narrowing by carriers missed our check: for Si in β-Ga₂O₃ and Zn in GaAs, HSE06 gave only about 12% of that inferred from measurements, and the meta-GGAs about 5%. For 11 isovalent dopants in tetrahedral hosts and In₂O₃, HSE06's change of gap, with the lattice free, always had the measured sign, and a median error of 0.02 eV, or 18% (15 to 34% in the meta-GGAs). It missed our check on the differences between one host's dopants. The array's shape matters. For 147 dopants in two shapes of cell, scaled to one concentration, r²SCAN's change of gap differed by a median of 0.012 eV (28% of it), and for one in ten by over 0.04 eV, or more than its own size. The edges are the host's own, at Γ and at 0.73 of the way from Γ to X, and each is the mean of any states that the dopant splits, at one k-point of the cell. Its own states, a split-off one or another valley may lie further into the gap. To that is added the undoped host's change of gap, in r²SCAN, under the strain that would free the doped cell."], "members": [{"member": "B", "HSE06": -0.22, "r²SCAN": -0.133, "TASK": -0.13, "LAK": -0.143}, {"member": "N", "note": "It lowers its site's symmetry to the point group 3m. In HSE06, r²SCAN, TASK and LAK it has a moment. In HSE06, r²SCAN, TASK and LAK other states lie between the host's edges, so the cell's own gap is narrower.", "HSE06": -0.075, "r²SCAN": -0.067, "TASK": -0.064, "LAK": -0.091}, {"member": "Al", "note": "In HSE06 it has a moment. In HSE06, r²SCAN, TASK and LAK its carriers are neither clearly free nor clearly bound. In HSE06, r²SCAN, TASK and LAK a band edge isn't well defined."}, {"member": "Si", "note": "In HSE06, r²SCAN, TASK and LAK other states lie between the host's edges, so the cell's own gap is narrower.", "HSE06": -0.24, "r²SCAN": -0.225, "TASK": -0.212, "LAK": -0.239}, {"member": "Ga", "note": "In HSE06 it has a moment. In HSE06, r²SCAN, TASK and LAK its carriers are neither clearly free nor clearly bound. In HSE06, r²SCAN, TASK and LAK a band edge isn't well defined."}, {"member": "Ge", "note": "In HSE06 other states lie between the host's edges, so the cell's own gap is narrower.", "HSE06": -0.308, "r²SCAN": -0.299, "TASK": -0.291, "LAK": -0.322}, {"member": "As", "note": "In HSE06, r²SCAN, TASK and LAK its effect on the Fermi level is uncertain.", "HSE06": -0.362, "r²SCAN": -0.287, "TASK": -0.284, "LAK": -0.3}, {"member": "In", "note": "In HSE06, r²SCAN, TASK and LAK it has a moment. In TASK its carriers are neither clearly free nor clearly bound. In HSE06, r²SCAN, TASK and LAK a band edge isn't well defined."}, {"member": "Sn", "note": "In HSE06, r²SCAN, TASK and LAK other states lie between the host's edges, so the cell's own gap is narrower.", "HSE06": -0.687, "r²SCAN": -0.68, "TASK": -0.656, "LAK": -0.744}, {"member": "Sb", "note": "In HSE06 its effect on the Fermi level is uncertain.", "HSE06": -0.526, "r²SCAN": -0.451, "TASK": -0.449, "LAK": -0.484}, {"member": "Te", "note": "It lowers its site's symmetry to the point group 3m. Another site or form lies close, and the other methods might prefer it. In HSE06, r²SCAN, TASK and LAK a band edge isn't well defined."}, {"member": "Tl", "note": "In HSE06, r²SCAN, TASK and LAK it has a moment. In HSE06, r²SCAN, TASK and LAK a band edge isn't well defined."}, {"member": "Bi", "note": "In r²SCAN, TASK and LAK its carriers are neither clearly free nor clearly bound. In LAK a band edge isn't well defined.", "HSE06": -0.728, "r²SCAN": -0.649, "TASK": -0.644}], "agreement": {"margin": 0.01, "all methods": {"on_each_member's_sign": {"agree": 8, "disagree": 0}, "on_each_pair's_order": {"agree": 26, "disagree": 2}}, "r²SCAN against HSE06": {"on_each_member's_sign": {"agree": 8, "disagree": 0}, "on_each_pair's_order": {"agree": 26, "disagree": 2}, "mean_difference": 0.0444, "mean_absolute_difference_as_percent_of_the_mean_size": 11.3, "mean_absolute_difference_in_changes_between_members_as_percent_of_their_mean_size": 15.0}, "TASK against HSE06": {"on_each_member's_sign": {"agree": 8, "disagree": 0}, "on_each_pair's_order": {"agree": 26, "disagree": 1, "too_close_to_tell": 1}, "mean_difference": 0.052, "mean_absolute_difference_as_percent_of_the_mean_size": 13.2, "mean_absolute_difference_in_changes_between_members_as_percent_of_their_mean_size": 13.9}, "LAK against HSE06": {"on_each_member's_sign": {"agree": 7, "disagree": 0}, "on_each_pair's_order": {"agree": 20, "disagree": 1}, "mean_difference": 0.0136, "mean_absolute_difference_as_percent_of_the_mean_size": 11.1, "mean_absolute_difference_in_changes_between_members_as_percent_of_their_mean_size": 23.9}}}, {"quantity": "the lattice's mean linear strain over the dopants' density, in Å³", "methods_and_checks": ["r²SCAN in VASP 6.6.1 (our patched build): the stress of an ordered supercell, relaxed at the undoped lattice, over the host's stiffness. Against measured lattices, for 17 dopants in Si, Ge, diamond, GaAs, GaSb and two oxides, the median error in the strain over the dopants' density was 0.25 Å³, or 9%, with every sign right, which passed our check. In those oxides, Nb's in SrTiO₃ was 1% too large, and Sn's in In₂O₃ 37% too small. It has no layered host."], "members": [{"member": "B", "r²SCAN": 0.58}, {"member": "N", "note": "It lowers its site's symmetry to the point group 3m. In HSE06, r²SCAN, TASK and LAK it has a moment. In HSE06, r²SCAN, TASK and LAK other states lie between the host's edges, so the cell's own gap is narrower.", "r²SCAN": 0.54}, {"member": "Al", "note": "In HSE06 it has a moment. In HSE06, r²SCAN, TASK and LAK its carriers are neither clearly free nor clearly bound. In HSE06, r²SCAN, TASK and LAK a band edge isn't well defined.", "r²SCAN": 3.41}, {"member": "Si", "note": "In HSE06, r²SCAN, TASK and LAK other states lie between the host's edges, so the cell's own gap is narrower.", "r²SCAN": 3.04}, {"member": "Ga", "note": "In HSE06 it has a moment. In HSE06, r²SCAN, TASK and LAK its carriers are neither clearly free nor clearly bound. In HSE06, r²SCAN, TASK and LAK a band edge isn't well defined.", "r²SCAN": 3.63}, {"member": "Ge", "note": "In HSE06 other states lie between the host's edges, so the cell's own gap is narrower.", "r²SCAN": 3.75}, {"member": "As", "note": "In HSE06, r²SCAN, TASK and LAK its effect on the Fermi level is uncertain.", "r²SCAN": 4.04}, {"member": "In", "note": "In HSE06, r²SCAN, TASK and LAK it has a moment. In TASK its carriers are neither clearly free nor clearly bound. In HSE06, r²SCAN, TASK and LAK a band edge isn't well defined.", "r²SCAN": 5.56}, {"member": "Sn", "note": "In HSE06, r²SCAN, TASK and LAK other states lie between the host's edges, so the cell's own gap is narrower.", "r²SCAN": 5.82}, {"member": "Sb", "note": "In HSE06 its effect on the Fermi level is uncertain.", "r²SCAN": 6.18}, {"member": "Te", "note": "It lowers its site's symmetry to the point group 3m. Another site or form lies close, and the other methods might prefer it. In HSE06, r²SCAN, TASK and LAK a band edge isn't well defined.", "r²SCAN": 6.48}, {"member": "Tl", "note": "In HSE06, r²SCAN, TASK and LAK it has a moment. In HSE06, r²SCAN, TASK and LAK a band edge isn't well defined.", "r²SCAN": 6.25}, {"member": "Bi", "note": "In r²SCAN, TASK and LAK its carriers are neither clearly free nor clearly bound. In LAK a band edge isn't well defined.", "r²SCAN": 7.03}]}, {"quantity": "the gap between the cell's own filled and empty bands, at the undoped lattice, in eV", "methods_and_checks": ["Plane-wave PAW calculations in VASP 6.6.1 (our patched build) of ordered supercells with the undoped lattice, on r²SCAN's structures (with rVV10 in a layered host), with no spin–orbit coupling. Our own script unfolds their bands onto the host's. It's over the k-points that were run, and counts the dopant's own bands. It's negative where they overlap, and isn't given where the carriers are clearly free or a band is partly filled."], "members": [{"member": "N", "note": "It lowers its site's symmetry to the point group 3m. In HSE06, r²SCAN, TASK and LAK it has a moment. In HSE06, r²SCAN, TASK and LAK other states lie between the host's edges, so the cell's own gap is narrower.", "HSE06": 1.899, "r²SCAN": 1.159, "TASK": 1.13, "LAK": 1.344}, {"member": "Al", "note": "In HSE06 it has a moment. In HSE06, r²SCAN, TASK and LAK its carriers are neither clearly free nor clearly bound. In HSE06, r²SCAN, TASK and LAK a band edge isn't well defined."}, {"member": "Si", "note": "In HSE06, r²SCAN, TASK and LAK other states lie between the host's edges, so the cell's own gap is narrower.", "HSE06": 5.028, "r²SCAN": 4.093, "TASK": 4.081, "LAK": 4.5}, {"member": "Ga", "note": "In HSE06 it has a moment. In HSE06, r²SCAN, TASK and LAK its carriers are neither clearly free nor clearly bound. In HSE06, r²SCAN, TASK and LAK a band edge isn't well defined."}, {"member": "Ge", "note": "In HSE06 other states lie between the host's edges, so the cell's own gap is narrower.", "HSE06": 5.004, "r²SCAN": 4.058, "TASK": 4.039, "LAK": 4.454}, {"member": "As", "note": "In HSE06, r²SCAN, TASK and LAK its effect on the Fermi level is uncertain."}, {"member": "In", "note": "In HSE06, r²SCAN, TASK and LAK it has a moment. In TASK its carriers are neither clearly free nor clearly bound. In HSE06, r²SCAN, TASK and LAK a band edge isn't well defined."}, {"member": "Sn", "note": "In HSE06, r²SCAN, TASK and LAK other states lie between the host's edges, so the cell's own gap is narrower.", "HSE06": 4.645, "r²SCAN": 3.697, "TASK": 3.691, "LAK": 4.047}, {"member": "Sb", "note": "In HSE06 its effect on the Fermi level is uncertain."}, {"member": "Te", "note": "It lowers its site's symmetry to the point group 3m. Another site or form lies close, and the other methods might prefer it. In HSE06, r²SCAN, TASK and LAK a band edge isn't well defined.", "HSE06": 0.763, "r²SCAN": 0.21, "TASK": 0.228, "LAK": 0.358}, {"member": "Tl", "note": "In HSE06, r²SCAN, TASK and LAK it has a moment. In HSE06, r²SCAN, TASK and LAK a band edge isn't well defined."}, {"member": "Bi", "note": "In r²SCAN, TASK and LAK its carriers are neither clearly free nor clearly bound. In LAK a band edge isn't well defined."}], "agreement": {"margin": 0.01, "all methods": {"on_each_member's_sign": {"agree": 5, "disagree": 0}, "on_each_pair's_order": {"agree": 10, "disagree": 0}}, "r²SCAN against HSE06": {"on_each_member's_sign": {"agree": 5, "disagree": 0}, "on_each_pair's_order": {"agree": 10, "disagree": 0}, "mean_difference": -0.824, "mean_absolute_difference_as_percent_of_the_mean_size": 23.8, "mean_absolute_difference_in_changes_between_members_as_percent_of_their_mean_size": 8.6}, "TASK against HSE06": {"on_each_member's_sign": {"agree": 5, "disagree": 0}, "on_each_pair's_order": {"agree": 10, "disagree": 0}, "mean_difference": -0.834, "mean_absolute_difference_as_percent_of_the_mean_size": 24.0, "mean_absolute_difference_in_changes_between_members_as_percent_of_their_mean_size": 9.0}, "LAK against HSE06": {"on_each_member's_sign": {"agree": 5, "disagree": 0}, "on_each_pair's_order": {"agree": 10, "disagree": 0}, "mean_difference": -0.527, "mean_absolute_difference_as_percent_of_the_mean_size": 15.2, "mean_absolute_difference_in_changes_between_members_as_percent_of_their_mean_size": 3.5}}}, {"quantity": "the scattering potential for electrons, in eV Å³", "methods_and_checks": ["Plane-wave PAW calculations in VASP 6.6.1 (our patched build) of ordered supercells with the undoped lattice, on r²SCAN's structures (with rVV10 in a layered host), with no spin–orbit coupling. Our own script unfolds their bands onto the host's. The array folds host states near the conduction edge onto each other, and the dopant's self-consistent potential mixes them. The scattering potential is the root-mean-square matrix element between those that first become nearly level, about 0.00 eV from the edge and 0.88 Å⁻¹ apart, times the cell's volume. Where a second band is nearly level at the same wavevector, the mean includes the element with it too, which may be zero by symmetry. In the Born approximation the rate of scattering between them goes as its square. It isn't a mobility, and says nothing of scattering between other states. It's left out where the dopant mixes them strongly with further levels. It hasn't been checked against measurements."], "members": [{"member": "Si", "note": "In HSE06, r²SCAN, TASK and LAK other states lie between the host's edges, so the cell's own gap is narrower.", "HSE06": 29.0, "r²SCAN": 25.0, "TASK": 24.0, "LAK": 25.0}, {"member": "Ge", "note": "In HSE06 other states lie between the host's edges, so the cell's own gap is narrower.", "HSE06": 19.0, "r²SCAN": 17.0, "TASK": 17.0, "LAK": 17.0}, {"member": "As", "note": "In HSE06, r²SCAN, TASK and LAK its effect on the Fermi level is uncertain.", "HSE06": 46.0, "r²SCAN": 39.0, "TASK": 38.0, "LAK": 42.0}, {"member": "Sn", "note": "In HSE06, r²SCAN, TASK and LAK other states lie between the host's edges, so the cell's own gap is narrower.", "HSE06": 25.0, "r²SCAN": 23.0, "TASK": 24.0, "LAK": 25.0}, {"member": "Sb", "note": "In HSE06 its effect on the Fermi level is uncertain.", "HSE06": 54.0, "r²SCAN": 46.0, "TASK": 44.0, "LAK": 47.0}, {"member": "Bi", "note": "In r²SCAN, TASK and LAK its carriers are neither clearly free nor clearly bound. In LAK a band edge isn't well defined.", "HSE06": 24.0, "r²SCAN": 19.0, "TASK": 15.0}], "agreement": {"margin": 10.0, "all methods": {"on_each_member's_sign": {"agree": 6, "disagree": 0}, "on_each_pair's_order": {"agree": 8, "disagree": 0, "too_close_to_tell": 7}}, "r²SCAN against HSE06": {"on_each_member's_sign": {"agree": 6, "disagree": 0}, "on_each_pair's_order": {"agree": 8, "disagree": 0, "too_close_to_tell": 7}, "mean_difference": -4.67, "mean_absolute_difference_as_percent_of_the_mean_size": 14.2, "mean_absolute_difference_in_changes_between_members_as_percent_of_their_mean_size": 18.8}, "TASK against HSE06": {"on_each_member's_sign": {"agree": 6, "disagree": 0}, "on_each_pair's_order": {"agree": 8, "disagree": 0, "too_close_to_tell": 7}, "mean_difference": -5.83, "mean_absolute_difference_as_percent_of_the_mean_size": 17.8, "mean_absolute_difference_in_changes_between_members_as_percent_of_their_mean_size": 28.2}, "LAK against HSE06": {"on_each_member's_sign": {"agree": 5, "disagree": 0}, "on_each_pair's_order": {"agree": 6, "disagree": 0, "too_close_to_tell": 4}, "mean_difference": -3.4, "mean_absolute_difference_as_percent_of_the_mean_size": 9.8, "mean_absolute_difference_in_changes_between_members_as_percent_of_their_mean_size": 17.6}}}, {"quantity": "the Fermi level's depth into the conduction band, in eV", "methods_and_checks": ["Plane-wave PAW calculations in VASP 6.6.1 (our patched build) of ordered supercells with the undoped lattice, on r²SCAN's structures (with rVV10 in a layered host), with no spin–orbit coupling. Our own script unfolds their bands onto the host's. The rise of the absorption edge, or of the Fermi level over the valence edge, missed our check: for 10 donors in oxides and GaN, HSE06's was always above the measured one, by a median of 0.24 eV, or 82%, and the meta-GGAs' by 0.23 to 0.29 eV. It had the right order in 39 of the 41 pairs of one lab's samples that differ by over 0.05 eV. Between two shapes of cell, for 120 donors and acceptors in r²SCAN, the dopant's effect on the Fermi level differed by a median of 0.006 eV (2% of its depth), and for one in ten by over 0.04 eV (9%). Its effect on the mass differed by under 4% of the mass for nine in ten."], "members": [{"member": "As", "note": "In HSE06, r²SCAN, TASK and LAK its effect on the Fermi level is uncertain.", "HSE06": 0.419, "r²SCAN": 0.403, "TASK": 0.423, "LAK": 0.393}, {"member": "Sb", "note": "In HSE06 its effect on the Fermi level is uncertain.", "HSE06": 0.394}]}, {"quantity": "the electrons' optical mass, in free electron masses", "methods_and_checks": ["Plane-wave PAW calculations in VASP 6.6.1 (our patched build) of ordered supercells with the undoped lattice, on r²SCAN's structures (with rVV10 in a layered host), with no spin–orbit coupling. Our own script unfolds their bands onto the host's. The masses missed our check against measured plasma energies: for 10 pairs of host and dopant, HSE06's median error was 32%, and the meta-GGAs' 19 to 34%. In HSE06, Mo in In₂O₃ got no mass, and counts as a miss. P in Ge was within 1%, Sn in In₂O₃ about 10% too light, C in GaAs 45% too heavy, and Nb in SrTiO₃ 65% too light. Two labs' masses for Al in ZnO themselves differ by a factor of 1.8. Between two shapes of cell, for 120 donors and acceptors in r²SCAN, the dopant's effect on the Fermi level differed by a median of 0.006 eV (2% of its depth), and for one in ten by over 0.04 eV (9%). Its effect on the mass differed by under 4% of the mass for nine in ten."], "members": [{"member": "As", "note": "In HSE06, r²SCAN, TASK and LAK its effect on the Fermi level is uncertain.", "HSE06": 0.45, "r²SCAN": 0.462, "TASK": 0.421, "LAK": 0.452}, {"member": "Sb", "note": "In HSE06 its effect on the Fermi level is uncertain.", "HSE06": 0.435}]}, {"quantity": "the electrons' optical mass over that of the undoped host's rigid bands with as many, less one, in %", "methods_and_checks": ["Plane-wave PAW calculations in VASP 6.6.1 (our patched build) of ordered supercells with the undoped lattice, on r²SCAN's structures (with rVV10 in a layered host), with no spin–orbit coupling. Our own script unfolds their bands onto the host's. Between two shapes of cell, for 120 donors and acceptors in r²SCAN, the dopant's effect on the Fermi level differed by a median of 0.006 eV (2% of its depth), and for one in ten by over 0.04 eV (9%). Its effect on the mass differed by under 4% of the mass for nine in ten."], "members": [{"member": "As", "note": "In HSE06, r²SCAN, TASK and LAK its effect on the Fermi level is uncertain.", "HSE06": 6.0, "r²SCAN": 7.0, "TASK": 5.0, "LAK": 5.0}, {"member": "Sb", "note": "In HSE06 its effect on the Fermi level is uncertain.", "HSE06": 2.0}]}]}